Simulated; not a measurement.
{"formula": "Y2MgAu4Al3", "space_group": "P-4m2", "property": "orbital make-up of the electronic states", "method": {"name": "r²SCAN, with Löwdin's projections of the states", "program": "our DFT code", "known_error": "In our tests on 61 crystals, our DFT code and VASP agreed within 0.05 eV on a centre and 1 point on a share nine times in ten, but another choice of orbitals often changes a share by 10 to 60% of itself, and typically moves a centre by 0.1 eV, or by 0.3 for an early metal's d and 0.7 for a metal's p."}, "notes": ["Our DFT code projects the states on free atoms' orbitals, made orthogonal by Löwdin's method, and our own script averages over energy, so counts and shares are approximate.", "A shell's centre is the mean energy of the middle 80% of its filled states, over all its element's atoms, and its marks are the means around their 10% and 90% points. Its count includes its share of the bonds, so a formally empty shell has one too.", "Energies are from the Fermi level, and states are counted down to −12 eV, or −17 for Y 4d and Al 3p. A shell may have gaps between its marks, so its centre is a mean and needn't be a level. Weight in a distant band can pull a mark far out, and the centre too.", "Densities of states are of both spins, and are converged to about 5%, except beside narrow peaks and in dips. Those at the Fermi level are averaged over about 0.1 eV, so beside a steep edge they take in its tail.", "The rest of the states lies in shells that aren't named, such as most elements' outer s, or in no orbital, as between the atoms. Most metals' empty p shells aren't projected on, so their neighbours' counts and shares take in part of that weight.", "The d shell of Y is wide enough to take in part of the neighbours' states, so its weight in the filled states and at the Fermi level can be too high.", "These states are calculated without spin–orbit coupling, which would split Au 5d."], "structure": {"cell": {"a": 4.355, "c": 10.536}, "sites": [["Y", "2g", 0, 0.5, 0.2568], ["Mg", "1a", 0, 0, 0], ["Au", "1c", 0.5, 0.5, 0.5], ["Au", "1d", 0, 0, 0.5], ["Au", "2g", 0, 0.5, 0.8607], ["Al", "1b", 0.5, 0.5, 0], ["Al", "2g", 0, 0.5, 0.6289]], "relaxed_in": "r²SCAN", "starting_structure": "a calculated one from the Alexandria database"}, "values": {"filled_shells": {"Y 4d": {"electrons_per_atom": 2.1, "centre_eV": -2.14, "lower_mark_eV": -6.4, "upper_mark_eV": -0.2}, "Au 5d": {"electrons_per_atom": 9.6, "centre_eV": -5.44, "lower_mark_eV": -6.5, "upper_mark_eV": -4.3}, "Al 3p": {"electrons_per_atom": 2.7, "centre_eV": -3.09, "lower_mark_eV": -6.7, "upper_mark_eV": -0.4}}, "states_at_the_fermi_level_per_eV_per_atom": 0.49, "mean_states_per_eV_per_atom_in_ranges_from_the_fermi_level": {"−1.5 to 0 eV": 0.49, "−0.3 to 0 eV": 0.55, "0 to 0.3 eV": 0.48, "0 to 1.5 eV": 0.38}, "shares_at_the_fermi_level_percent": {"Y 4d": 43, "Al 3p": 30, "Au 5d": 8, "the rest": 20}, "states_at_the_fermi_level_per_eV_per_atom_of_its_element": {"Y 4d": 1.05, "Au 5d": 0.096, "Al 3p": 0.48}}, "ground_state": {"method": "r²SCAN", "program": "our DFT code", "energy_above_hull_meV_per_atom": 44, "magnetic_order": "none"}, "notes_on_the_results": {"notes": ["Within 1.5 eV of the Fermi level the density of states, per eV and atom and averaged over about 0.1 eV, is highest (0.60) at −0.25 eV. It stays above half of that from −2.08 to +1.43 eV, which reaches beyond those 1.5 eV. Within 1.5 eV of the Fermi level it is lowest (0.26) at the upper end of that range."]}, "run_times": {"this_property": ["Our DFT code, r²SCAN single point with density of states (10 atoms, 256 k-points, 1,575-point k-mesh for the density of states): 23 s on 16 vCPUs (AMD EPYC)."]}}